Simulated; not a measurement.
{"formula": "Y5Rh2Ga", "space_group": "I4/mcm", "property": "magnetic ground state among collinear orders", "method": {"name": "r²SCAN", "program": "dft", "known_error": "On metals with no moment on V to Ni or in an f shell in our tests, it told rightly whether a magnet has a net moment or is an antiferromagnet in 4 of 7, gave moments to 7 of 18 that have no magnetic order, and made weak magnets' moments several times too large. Its competing phases and elements may have used any of our builds. Put on one zero, their energies agreed within 0.13 meV per atom in nine of ten, but about one magnetic run in fifty ended in another state."}, "notes": ["The moments are spins alone, and a site's is that within a sphere whose radius is about 0.4 of its atom's shortest bond.", "A label such as Y2 counts that element's sites, in the structure's order.", "The polarisation is averaged over about 0.1 eV."], "caution": "Some of these results are doubtful; see the notes after them.", "structure": {"cell": {"a": 7.646, "c": 13.385}, "sites": [["Y", "4c", 0, 0, 0], ["Y", "16l", 0.1617, 0.6617, 0.1398], ["Rh", "8h", 0.3624, 0.8624, 0], ["Ga", "4a", 0, 0, 0.25]], "relaxed_in": "r²SCAN", "starting_structure": "a calculated one from the Alexandria database"}, "values": {"magnetic_order": "ferromagnetic", "kind_of_order_is_decided_in_this_method": true, "net_moment_μB_per_formula_unit": 0.56, "magnetisation_T": 0.033, "site_moments_μB": {"Y2": 0.03, "Ga": 0.04}, "spin_polarisation_at_fermi_level_percent": 6, "list_of_orders": [{"order": "parallel spins", "energy_meV_per_magnetic_atom": 0}, {"order": "no moments", "energy_meV_per_magnetic_atom": 4.5}]}, "ground_state": {"method": "r²SCAN", "program": "dft", "energy_above_hull_meV_per_atom": 30}, "notes_on_the_results": {"notes": ["By their coarse meshes of k-points, the list's energies can be several meV off.", "DFT often gives a metal weak moments that the real one lacks, so this one's may not be real.", "This is the lowest state found from eight collinear starts. The list's distances and energies, per magnetic atom, are from rougher runs with fewer k-points, on the structure relaxed from parallel spins. With the two compared states relaxed and with the full k-points, the best other state lies 4.4 meV per magnetic atom higher. The atoms that count as magnetic here are 4/5 of the Y and all of the Rh."]}}